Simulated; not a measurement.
{"material": "amorphous Ta₇₁Zr₁₈Al₆Si₅ oxide", "nominal_atomic_percent": {"Al": 1.8, "O": 69.92, "Si": 1.5, "Ta": 21.35, "Zr": 5.41}, "how_its_cells_were_made": "The learned potential PET-MAD-S 1.6 cooled 6 melts of about 102 atoms (starting temperature 4200 to 4400 K) at 92 to 96 K/ps, with its pressure corrected to DFT's, to 45% of their starting temperature, and then to 300 K in a few ps. VASP, in r²SCAN+rVV10 without spin, then relaxed each glass's atoms and volume at 0 K. Springs kept the hot anions from pairing. So fast a quench leaves more disorder than a real glass has, and the composition may really crystallise or unmix.", "cell": "Number 6 of 6. One cell's values scatter about the glass's.", "atoms_in_the_cell": {"Al": 2, "O": 72, "Si": 1, "Ta": 22, "Zr": 6}, "structure": {"method": "A learned potential's quench, last relaxed in r²SCAN+rVV10 by our DFT code.", "cubic_cell_side_angstrom": 11.295, "positions_angstrom": {"Al": [[9.8, 0.96, 1.57], [6.91, 5.02, 0.87]], "O": [[9.21, 1.55, 6.86], [2.65, 0.26, 5.58], [2.17, 8.68, 6.73], [0.3, 7.36, 3.65], [5.37, 2.03, 3.62], [9.87, 4.64, 11.24], [9.13, 1.92, 2.99], [11.2, 11.28, 5.94], [1.92, 4.91, 10.33], [3.07, 7.2, 0.19], [2.09, 4.05, 1.7], [6.08, 11.01, 10.71], [5.09, 5.51, 5.64], [8.73, 9.96, 6.42], [1.59, 9.76, 4.15], [10.69, 2.59, 9.54], [9.69, 8.21, 2.06], [10.96, 11.29, 0.22], [7.43, 3.24, 4.89], [3.21, 6.25, 2.55], [4.12, 4.34, 8.63], [11.27, 11.22, 2.8], [5.37, 5.88, 0.65], [9.8, 4.14, 5.25], [5.71, 0.99, 5.92], [8.65, 10.87, 1.48], [8.09, 6.37, 0.98], [3.58, 7.69, 4.64], [4.67, 10.24, 4.34], [8.28, 5.49, 6.98], [8.88, 1.86, 0.32], [7.39, 7.71, 7.34], [10.06, 9.63, 4.26], [3.74, 2.55, 6.42], [1.5, 3.35, 8.14], [7.22, 3.95, 10.85], [9.71, 6.56, 9.28], [9.23, 11.15, 9.21], [5.93, 11.22, 2.16], [0.7, 2.3, 4.61], [10.62, 4.22, 2.89], [4.14, 10.12, 7.0], [8.06, 3.06, 8.74], [6.3, 5.59, 8.98], [0.05, 2.09, 1.6], [1.3, 4.99, 4.25], [10.45, 9.13, 8.2], [3.05, 11.08, 0.4], [6.88, 8.57, 1.43], [7.78, 8.58, 4.24], [0.3, 0.26, 8.52], [0.41, 6.53, 0.85], [9.62, 8.74, 10.83], [5.38, 1.39, 8.5], [2.92, 0.91, 8.69], [3.8, 9.38, 9.77], [2.11, 1.32, 2.74], [4.87, 2.59, 10.73], [6.13, 6.76, 3.09], [1.17, 9.29, 10.26], [4.22, 8.93, 1.46], [7.76, 11.18, 4.32], [3.77, 4.09, 4.08], [9.03, 6.08, 3.65], [1.33, 9.57, 1.51], [7.43, 4.17, 2.3], [6.31, 3.81, 7.07], [2.51, 5.51, 6.5], [1.73, 1.7, 10.96], [10.64, 6.64, 6.14], [4.83, 7.41, 7.51], [2.45, 6.93, 8.78]], "Si": [[8.56, 9.88, 4.81]], "Ta": [[2.02, 5.67, 0.7], [9.83, 11.23, 7.41], [10.64, 9.96, 9.97], [3.15, 9.44, 5.25], [3.26, 5.72, 4.78], [4.72, 7.14, 1.85], [1.33, 0.46, 1.21], [8.73, 3.61, 3.48], [2.76, 9.14, 0.08], [3.44, 8.39, 8.13], [11.21, 9.02, 2.9], [1.03, 0.44, 4.58], [0.96, 3.18, 2.92], [2.49, 4.99, 8.38], [4.14, 0.86, 7.1], [1.09, 1.83, 9.21], [9.08, 3.19, 10.42], [5.91, 0.34, 4.07], [10.82, 5.74, 4.54], [7.94, 7.4, 2.74], [6.37, 6.09, 7.24], [6.97, 10.38, 0.94]], "Zr": [[8.37, 3.47, 6.71], [9.83, 6.68, 11.26], [9.35, 7.42, 7.57], [5.23, 3.27, 5.25], [4.42, 0.82, 10.29], [5.98, 3.5, 9.22]]}}, "density": {"method": "The volume that VASP's r²SCAN+rVV10 gave after the learned potential's quench.", "known_error": "It was 4% from the measured density (root mean square) in 45 oxide glasses and dense films.", "g_per_cm3": 6.64}, "thermal_conductivity": {"method": "Calculated by the harmonic theory of Allen and Feldman, in r²SCAN+rVV10 without spin, by our plane-wave PAW DFT code. That relaxed the cell's atoms again at its volume, to 0.003 eV/Å, and found its force constants by perturbation theory, at 500 eV and Γ. They were interpolated to 4×4×4 wavevectors, with the long-ranged forces of the Born charges. A mode's diffusivity sums its couplings to the others by the heat flux, and we gave that sum's delta function a Gaussian's standard deviation of 1.1 meV, which is four spacings of the lower half of the modes. The modes have Bose–Einstein statistics, and the structure is frozen at every temperature. Anharmonicity, the long free paths of sound waves, any electrons' heat and a film's interfaces are left out.", "known_error": "It usually reads low, and it failed its check on films. For about 55 bulk oxide glasses at room temperature, it gave a median 0.8 of the measured value, and 0.65 to 1.1 for eight in ten. About a quarter of those were measured as diffusivities, which we multiplied by our own heat capacities. For 19 oxide and nitride films the median was 0.8 too, but that range was 0.5 to 1.6, and it predicted the changes between one laboratory's films no better than assuming none. In–Zn and In–Ga–Zn oxides read 0.45 to 0.75, and no oxide of Hf or Zr could be checked. Other temperatures are nearly unchecked, and the cold values can be much lower still, as Si₃N₄'s was at 100 K.", "at_300_k_w_per_m_k": 0.674, "along_x_y_and_z_at_300_k_w_per_m_k": [0.666, 0.674, 0.681], "by_temperature_w_per_m_k": {"100 K": 0.355, "150 K": 0.475, "200 K": 0.562, "250 K": 0.627, "300 K": 0.674, "400 K": 0.736, "500 K": 0.772, "600 K": 0.794}}, "dielectric_response": {"method": "Perturbation theory in r²SCAN+rVV10 by our DFT code, on a shifted 2×2×2 mesh, with the ions' part from the harmonic modes at Γ. One soft mode can dominate that part in a cell.", "known_error": "These weren't themselves checked against measurements. In 356 oxide cells both constants were a median 2% above those of a method in VASP, whose static constant erred by about 25% against measured oxides. That one was 1.6 to 1.8 times too high for five of nine films with much La or Zr, and only 0.4 to 0.6 of the four highest measured constants, those of Nb₂O₅, SrTa₂O₆, LaLuO₃ and a bismuth borate.", "electronic_dielectric_constant": 4.03, "static_dielectric_constant": 18.6, "mean_born_charges_e": {"Al": 3.52, "O": -2.37, "Si": 4.02, "Ta": 5.87, "Zr": 5.13}}, "run_times": ["r²SCAN+rVV10 relaxation, perturbation theory with a field and Allen–Feldman sums in our DFT code (103 atoms): 705 s on 16 vCPUs (Intel Xeon)."]}